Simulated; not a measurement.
{"formula": "Ba3PS", "space_group": "P2_1/m", "property": "magnetic moments under pressure", "method": {"name": "r²SCAN+rVV10, from cells of slightly less and more volume with the shape and atoms relaxed, at 0 K", "program": "dft", "known_error": "In our tests of r²SCAN on three strongly magnetic metals, the net moment's fall with pressure was within 12% of the measured one in two of them, but three times too small in YFe₂, and in 29 crystals whose d ln m/d ln V was 1 or more, another meta-GGA found no magnetic order in half, and typically differed by a factor of two in the rest."}, "notes": ["The remaining notes are on the crystal's structure and ground state.", "r²SCAN+rVV10 can give a metal moments that are too large, or that the real one lacks, and can choose the wrong order."], "caution": "Some of these results are doubtful; see the notes after them.", "values": {"log_moment_slope_with_log_volume": null, "hydrostatic_bulk_modulus_GPa": 22.4}, "structure": {"cell": {"a": 7.709, "b": 4.546, "c": 11.774, "beta": 101.69}, "sites": [["Ba", "2e", 0.0189, 0.25, 0.3361], ["Ba", "2e", 0.268, 0.25, 0.9934], ["Ba", "2e", 0.4537, 0.25, 0.6598], ["P", "2e", 0.6395, 0.25, 0.1697], ["S", "2e", 0.7656, 0.25, 0.5172]], "relaxed_in": "r²SCAN+rVV10", "starting_structure": "a calculated one from the Alexandria database"}, "ground_state": {"method": "r²SCAN+rVV10", "program": "dft", "energy_above_hull_meV_per_atom": 90, "magnetic_order": "ferromagnetic", "kind_of_order_is_decided_in_this_method": false}, "notes_on_the_results": {"notes": ["With 2% less and more volume (steps of 0.02 in ln V), and the shape and atoms relaxed, in the same magnetic order, the pressure changes by +0.46 and −0.43 GPa, which is a bulk modulus of 22.4 GPa. Each 1% of volume changes a by 0.47%, b by 0.25% and c by 0.34%, and the angles too.", "The integral of the spin density's size, which is 0.20 μB per atom, changes by +0.45% when squeezed and by −1.21% when stretched. Those make no single slope, as where the spin state changes. The squeezed side alone gives a d ln m/d ln V of −0.22 and the stretched side −0.61, and neither counts as a result.", "The remaining notes are on the crystal's structure and ground state.", "The magnetic order is undecided, since a rougher run with opposed spins, which are slight within the atomic spheres, ended near or below parallel spins and wasn't followed up.", "The ground state's bands, in r²SCAN+rVV10, touch or overlap only slightly, and that functional can close a real gap."]}, "run_times": {"this_property": ["r²SCAN+rVV10 relaxation in a fixed cell, 7 runs (10 atoms, 252 k-points, spin-polarised): from 24 s (1 step) to 52 s (4 steps) on 16 vCPUs (AMD EPYC), summing to 5.1 min."]}}